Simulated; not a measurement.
{"material": "amorphous SiO₂/largely crystalline HfO₂ with an oxide layer of 75% U and 25% B", "family": "dipole layers between amorphous silica and largely crystalline hafnia", "design": {"dopant": "U", "codopant": "B", "share": 25}, "added_cations_1e14_per_cm2": {"B": 1.81, "U": 5.44}, "method": "Learned potentials made this structure. NEP89 quenched the two films, and PET-MAD relaxed them, and then, with every mass set to 25 u, melted the middle of the stack at 5000 K, held it at 3200 K for 4.5 ps, cooled it to 1400 K in 9 ps and then to 100 K, and relaxed it. r²SCAN in our DFT code at 500 eV (PAW, Γ point, dipole correction) then relaxed it for up to 12 steps, towards 0.12 eV/Å. Atoms tagged 0 stayed where the potentials put them, and those tagged 2 moved as one body. The undoped stacks' and crystalline oxides' values were calculated beforehand in our DFT code, with the same PAW files. A threshold shift is the vacuum step of a blank, which is the same stack with a layer of HfO₂, less this stack's.", "check_against_measurements": {"summary": "This method missed its check against measured shifts twice. At first, against the stack with no layer, only three of La, Al, Y, Mg and Sc had the right sign, where four were asked. The blank was brought in after that, and Ti, Ta, Sr and three lanthanides were tried, the last with Y standing in for them in the melt. Differences between layers were then 0.32 V off (root mean square), where 0.25 was allowed and predicting no change gives 0.44. Against the blank, ten of the 11 shifts were too negative, and two of the three measured as positive weren't reproduced. The most negative shift was about twice the largest reported for it, and for the four new elements with negative measured shifts, differences were no better than predicting none. So the check supports a large change's direction, and not its size. Most measured doses are unknown, and two values are inferred from abstracts. The other elements, and the gap, thickness and energy, are unchecked.", "properties": {"threshold shift": {"bar": "missed, with differences between layers 0.32 V off, where 0.25 was allowed and predicting no change gives 0.44, and two of three measured positive shifts not reproduced", "least_change_taken_as_resolved": "0.75 V"}}}, "limits": "There is no silicon channel, gate metal or fixed charge, and the layer was put at the interface by hand. The potentials have no explicit long-range electrostatics. PET-MAD's energies favour large dipoles more than r²SCAN's do, so it probably exaggerates differences between layers. The slab's free faces can set its gap. The melt's height is fixed by an assumed volume for each oxide, which the added thickness mostly repeats.", "zero_of_the_shifts": "The blank only adds HfO₂ to HfO₂, which should shift nothing, yet its vacuum step lies 0.26 ± 0.05 V from that of the stack with no layer, for an unknown cause. So the zero of these shifts is unsure by about that much, and those from the blank were mostly more negative than the measured ones.", "cells": 117, "threshold_shift_V": {"mean": -0.336, "standard_error": 0.064}, "added_thickness_angstrom": {"mean": 3.641, "standard_error": 0.024}, "slab_gap_r2SCAN_plus_HSE06_opening_eV": {"mean": 2.685, "standard_error": 0.082}, "energy_per_cation_from_crystalline_oxide_eV": {"mean": 0.302, "standard_error": 0.034}, "single_cells_shifts_V": [-0.34, -0.53, 0.73, -1.17, -1.89, -0.85, -0.87, -0.34, -0.64, -0.69, 0.54, -0.8, -1.05, 1.15, 0.17, -1.05, 0.04, 1.57, 0.16, -0.15, -0.62, -1.03, -0.06, 0.53, -0.89, -0.81, -0.07, -0.11, -0.09, -0.24, -0.81, -0.44, 0.23, -0.17, 0.32, -0.13, -0.27, 0.3, -1.21, 0.35, -0.39, -0.11, 0.73, 0.49, -0.24, 0.15, -0.1, 0.46, 0.5, -0.51, 1.12, -0.51, -0.42, 0.03, -0.1, -1.08, -0.94, -0.9, -0.65, -1.08, 0.16, -1.4, -0.53, -0.46, -1.26, 0.17, 1.1, -0.8, -0.74, -0.63, -0.35, -0.27, -0.04, 0.54, 0.95, 0.7, -0.58, -0.15, -0.69, -0.22, -0.68, -1.39, -1.11, 1.2, 0.02, -0.53, 0.92, -1.35, -0.17, -1.52, -0.72, -1.11, 0.04, -1.24, 0.19, -0.55, 0.05, -0.24, -1.04, -1.51, -1.3, -0.62, -0.6, 0.53, -1.3, -0.62, -0.03, -0.25, -0.15, -0.56, -0.99, 0.72, -0.59, -1.32, -1.67, -0.16, -0.38], "report": "Means over 117 cells, each ± its standard error. Learned potentials melted, quenched and relaxed them, and r²SCAN relaxed their middles further.\nLeft out: 9 because the gap was under 0.2 eV; 2 because an atom of the melt reached an outer face.\nThreshold shift from the blank: −0.34 ± 0.06 V. Single cells scatter by 0.69 V, with quartiles of −0.81, −0.35 and +0.04 V.\nThat is a dipole of −0.12 ± 0.02 D for each added cation, counted positive where the hafnia's side is positive.\nFrom the stack with no layer, the shift would be −0.08 ± 0.07 V. The check against measurements didn't settle which zero is better.\nFormal ionic charges on the same atoms, with no electronic screening, would give −0.68 ± 0.42 V from the blank.\nIn 4 of the cells, HSE06 at fixed atoms moves the shift by −0.04 ± 0.02 V. That isn't included.\nNo measured shift was compared for B.\nNo measured shift was compared for U.\nB: effective coordination number 3.0, with B–O bonds of 1.38 Å. Of its oxygens, 32% also bind Si and 46% Hf. Its depths have a standard deviation of 2.4 Å.\nU: effective coordination number 4.3, with U–O bonds of 2.00 Å. Of its oxygens, 20% also bind Si and 50% Hf. Its depths have a standard deviation of 1.9 Å.\nAgainst the stack with no layer, Si–O–Si bridges change by −1.1 ± 0.2 a cell, and oxygens on just one Si by +2.2 ± 0.4. Against the blank, whose HfO₂ itself opens about two bridges, they change by +1.0 ± 0.2 and −1.9 ± 0.4.\nThickness added to the stack with no layer: +3.64 ± 0.02 Å. The melt was held 3.53 Å taller, by an assumed 48.6 Å³ for each added cation with its oxygen, so this thickness mostly repeats an input.\nGap of the whole slab: 2.68 ± 0.08 eV, against 5.10 in the blank. It is r²SCAN's mean of 1.34 eV, plus the 1.34 eV that HSE06 adds in 4 of the cells.\nIn r²SCAN the highest filled state lies 91% on O, with 49% in the two unmelted outer layers. In r²SCAN the lowest empty state lies 90% on U, 10% on O, with 0% in the two unmelted outer layers. A state's shares are as our DFT code divides it among the atoms, and another division would give other shares.\nEnergy to take in a cation from B₂O₃ (space group 152, relaxed in r²SCAN in VASP) and UO₃ (space group 19, relaxed in r²SCAN in VASP): +0.30 ± 0.03 eV. It includes what the fast quench leaves in the glass.\nr²SCAN's root mean square force on the melted atoms was 0.38 eV/Å before it relaxed them. The largest force left in a cell has a median of 0.12 eV/Å, and is at most 1.88.", "run_times": ["melt and quench of 2 cells with the learned potential PET-MAD, 64 runs (173 atoms): 2,401 to 6,276 s each on 4 vCPUs (AMD EPYC, Intel Xeon).", "r²SCAN relaxation in our DFT code, 126 runs (173 atoms): 574 to 7,458 s each on 16 vCPUs (AMD EPYC, Intel Xeon).", "HSE06 single point in our DFT code, 4 runs (173 atoms): 693 to 2,666 s each on 16 vCPUs (AMD EPYC, Intel Xeon)."]}